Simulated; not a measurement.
{"formula": "Mn2FeWO6", "space_group": "P1", "property": "band gap", "method": {"name": "HSE06, without phonons or spin–orbit coupling, but for the values that name the coupling", "program": "dft", "known_error": "In our tests on 44 magnetic insulators of 3d metals, HSE06 missed the measured gap, mostly an edge of absorption, by 0.7 eV on average, and was usually too wide."}, "notes": ["Whether the gap is direct is judged in the zone of the magnetic cell, which is twice as large as the crystal's primitive cell and folds its bands.", "That is with the moments along c, and is only an estimate, since a magnet's band edges may be other states in the two methods.", "The remaining notes are on the crystal's structure and ground state.", "r²SCAN+U can choose the wrong magnetic order, or give one to a crystal that really has none.", "With a U, an order of the d orbitals can distort a crystal far more than it really does."], "caution": "The crystal's structure or ground state is in some doubt; see the notes after the results.", "values": {"band_gap_eV": 2.21, "gap_type": "indirect", "least_direct_gap_eV": 2.25, "band_gap_with_spin_orbit_eV": 2.11, "sizes_of_the_largest_moments_within_atomic_spheres_μB": {"Mn": 4.18, "Fe": 3.39}}, "structure": {"cell": {"a": 5.286, "b": 5.292, "c": 5.53, "alpha": 117.43, "beta": 91.47, "gamma": 119.3}, "sites": [["Mn", "1a", 0, 0, 0], ["Mn", "1a", 0.4924, 0.9878, 0.4832], ["Fe", "1a", 0.7721, 0.5458, 0.3273], ["W", "1a", 0.2812, 0.5622, 0.8446], ["O", "1a", 0.0814, 0.7246, 0.1222], ["O", "1a", 0.1636, 0.7042, 0.6334], ["O", "1a", 0.3989, 0.4705, 0.1294], ["O", "1a", 0.5325, 0.4597, 0.6456], ["O", "1a", 0.6447, 0.0335, 0.1154], ["O", "1a", 0.9291, 0.1087, 0.6475]], "relaxed_in": "r²SCAN+U (U = 1.7 eV on Mn, 2.5 eV on Fe and 3 eV on W)", "starting_structure": "a calculated one from the Materials Project"}, "ground_state": {"method": "r²SCAN+U", "program": "dft", "energy_above_hull_meV_per_atom": 33, "band_gap_eV": 1.77, "band_gap_with_spin_orbit_eV": 1.66, "magnetic_order": "antiferromagnetic"}, "notes_on_the_results": {"notes": ["The gap with spin–orbit coupling is HSE06's, less the 0.10 eV that the coupling takes from the gap in r²SCAN+U on this structure.", "The remaining notes are on the crystal's structure and ground state.", "The crystal's relaxation began in space group R3 with 10 atoms in the primitive cell, and didn't keep that symmetry.", "The lowest calculated mixture of competing phases rests on the fitted energy of Fe, with which that metal's compounds are usually off by 0.1 eV for each of its atoms, and seldom by over 0.3. Alloys and other metal-rich compounds of Fe are left out in r²SCAN+U, and one of them might lower the mixture."]}, "run_times": {"this_property": ["HSE06 single point with band energies, 2 runs (20 atoms, 32 k-points, bands at 3 k-points, spin-polarised): 5.7 to 6.0 min each on 16 vCPUs (AMD EPYC).", "PBEsol+U single point, 2 runs (20 atoms, 12 k-points, spin-polarised): 18 to 33 s each on 4 vCPUs (Intel Xeon).", "PBEsol+U search for the lowest filling of the orbitals (20 atoms, 12 k-points, spin-polarised, light settings): 58 s on 4 vCPUs (Intel Xeon).", "Together these used 3.2 vCPU-hours."]}}